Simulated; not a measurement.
{"formula": "Sr2Ga3Al", "space_group": "P-6m2", "property": "Bader charges", "method": {"name": "r²SCAN, with Bader's analysis of the density", "program": "our DFT code", "known_error": "In our tests on over 100 crystals, our DFT code's and VASP's mean charges of an element differed by 0.01 e in the median, and by about 0.3 e at most, in perchlorates, where our DFT code's match a calculation with all the electrons."}, "notes": ["Sites are numbered by element in the order of the structure's list, and are given only where an element's atoms differ by 0.05 e or more.", "A Bader charge is not an oxidation state: in a salt it's usually smaller, and in an alloy it also counts how the atoms share the space.", "Our own script averages the atoms' charges, and gives any maximum of the density on a bond between two like atoms of a non-metal or metalloid to those atoms.", "Electrons between the atoms, as in an electride, count as an atom's unless the density has a maximum there."], "values": {"mean_charges_e": {"Sr": 1.38, "Ga": -1.14, "Al": 0.67}, "charges_of_unlike_sites_e": {"Ga1": -0.68, "Ga2": -2.04, "Ga3": -0.71}, "mean_basin_volumes_Å3": {"Sr": 21.1, "Ga": 31.7, "Al": 20.1}}, "structure": {"cell": {"a": 4.351, "c": 9.605}, "sites": [["Sr", "2g", 0, 0, 0.2471], ["Ga", "1c", "1/3", "2/3", 0], ["Ga", "1d", "1/3", "2/3", 0.5], ["Ga", "1e", "2/3", "1/3", 0], ["Al", "1f", "2/3", "1/3", 0.5]], "relaxed_in": "r²SCAN", "starting_structure": "a calculated one from the Materials Project"}, "ground_state": {"method": "r²SCAN", "program": "our DFT code", "energy_above_hull_meV_per_atom": 3, "magnetic_order": "none"}, "run_times": {"this_property": ["Our DFT code, r²SCAN single point with Bader charges (6 atoms, 720 k-points): 15 s on 4 vCPUs (AMD EPYC)."]}}